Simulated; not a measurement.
{"series": "C in place of P at the dislocations of InP", "what_changes": "the dislocation", "about": "These values are gathered from the members' own records, and the series may have further members that aren't given here. A pair of members is compared in the methods that have both. The methods disagree on it if two put it in opposite orders, each by more than any stated margin, and it's otherwise too close to tell if one is within that margin. Signs are counted likewise. A percentage is null where the mean size is within the margin. Agreement between methods doesn't show that they're right.", "quantities": [{"quantity": "the binding energy at the best place found, with the Fermi level at mid-gap unless a note says otherwise, in eV (positive for attraction)", "methods_and_checks": ["Plane-wave PAW DFT, on periodic arrays of dislocations 1 to 4 nm apart. r²SCAN relaxed the structures, and the other methods are single points. This kind of calculation missed its small check against measurements. In Si, r²SCAN binds neutral O 44% and neutral B 90% more strongly than measured, and neutral Au 53% more weakly, though measurements average over sites. A weaker check of sites, mostly against images of nitride alloys, passed with 9 of 10: in eight cases in GaN, AlN and diamond (four from one experiment) r²SCAN puts the solute on the observed side of the core, as its size alone would, and in GaN it picks the dislocation that gathers more Al, but not the one that gathers more Mg. Binding energies in other hosts, and the charge levels, are unchecked."], "members": [{"member": "30° Shockley partial (In core)", "note": "Its charge is +1 at the core and −1 in the perfect crystal. Its Fermi level is 65% of the way up the gap. Its record lists doubts.", "r²SCAN": 0.48, "dielectric-dependent r²SCAN hybrid": 0.42}, {"member": "30° Shockley partial (P core)", "note": "Its charge is −1 at the core and −1 in the perfect crystal. Its record lists doubts.", "r²SCAN": 0.37, "HSE06": 0.4, "dielectric-dependent r²SCAN hybrid": 0.4}, {"member": "90° Shockley partial (In core; double period)", "note": "Its charge is +1 at the core and −1 in the perfect crystal. Its Fermi level is 64% of the way up the gap. Its record lists doubts."}, {"member": "90° Shockley partial (P core; double period)", "note": "Its charge is −1 at the core and −1 in the perfect crystal. Its record lists doubts."}, {"member": "perfect 60° dislocation (In core)", "note": "Its charge is −1 at the core and −1 in the perfect crystal. Its record lists doubts.", "r²SCAN": 0.38, "HSE06": 0.43, "dielectric-dependent r²SCAN hybrid": 0.42}, {"member": "perfect 60° dislocation (P core)", "note": "Its charge is +1 at the core and −1 in the perfect crystal. Its Fermi level is 63% of the way up the gap. Its record lists doubts.", "r²SCAN": 0.91, "HSE06": 1.09, "dielectric-dependent r²SCAN hybrid": 0.87}, {"member": "Lomer edge dislocation (In core)", "note": "Its charge is +1 at the core and −1 in the perfect crystal. Its record lists doubts."}, {"member": "Lomer edge dislocation (P core)", "note": "Its charge is −1 at the core and −1 in the perfect crystal. Its record lists doubts.", "r²SCAN": 0.9, "HSE06": 0.97, "dielectric-dependent r²SCAN hybrid": 0.97}, {"member": "perfect screw dislocation (glide set)", "note": "Its charge is +1 at the core and −1 in the perfect crystal. Its record lists doubts.", "r²SCAN": 0.23, "dielectric-dependent r²SCAN hybrid": 0.33}]}]}